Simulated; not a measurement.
{"formula": "LaFeSi2", "space_group": "Pnma", "property": "magnetic ground state among collinear orders", "method": {"name": "r²SCAN", "program": "dft", "known_error": "On metals of V to Ni other than oxides and halides in our tests, it told rightly whether a magnet has a net moment or is an antiferromagnet in 82 of 96, made strong magnets' net moments 14% too large on average, and gave moments to 13 of 22 that have no magnetic order. Its competing phases and elements may have used any of our builds. Put on one zero, their energies agreed within 0.13 meV per atom in nine of ten, but about one magnetic run in fifty ended in another state."}, "notes": ["The moments are spins alone, and a site's is that within a sphere whose radius is about 0.4 of its atom's shortest bond.", "A label such as Si1 counts that element's sites, in the structure's order.", "r²SCAN puts the magnetic metals Cr, Fe and Co too low in energy beside many of their compounds, so one that has been made can seem unstable, most of all where that element is among its competing phases.", "Plain r²SCAN's moments in the antiferromagnetic metals that we tested were about right where the measured ones are large, but 1 to 2 μB too high where those are about 2 μB or less. Plain r²SCAN also gives moments, small or large, to many metals that have no magnetic order."], "caution": "Some of these results are doubtful; see the notes after them.", "structure": {"cell": {"a": 7.261, "b": 3.95, "c": 10.43}, "sites": [["La", "4c", 0.1444, 0.25, 0.1268], ["Fe", "4c", 0.5018, 0.25, 0.8879], ["Si", "4c", 0.1871, 0.25, 0.4265], ["Si", "4c", 0.177, 0.25, 0.8182]], "relaxed_in": "r²SCAN", "starting_structure": "a calculated one from the Alexandria database"}, "values": {"magnetic_order": "antiferromagnetic", "kind_of_order_is_decided_in_this_method": true, "net_moment_μB_per_formula_unit": 0.0, "site_moments_μB": {"Fe": [2.34, -2.34], "Si1": [0.03, -0.03]}, "list_of_orders": [{"order": "the ground state's order (spins opposed in none of the Fe–Fe pairs at 3.06 Å and all at 4.63 Å)", "energy_meV_per_magnetic_atom": -47}, {"order": "spins opposed in half of the Fe–Fe pairs at 3.06 Å and half at 4.63 Å", "energy_meV_per_magnetic_atom": -14.0}, {"order": "spins opposed in all of the Fe–Fe pairs at 3.06 Å and half at 4.63 Å", "energy_meV_per_magnetic_atom": -12.1}, {"order": "spins opposed in all of the Fe–Fe pairs at 3.06 Å and all at 4.63 Å", "energy_meV_per_magnetic_atom": -10.6}, {"order": "parallel spins", "energy_meV_per_magnetic_atom": 0}]}, "ground_state": {"method": "r²SCAN", "program": "dft", "energy_above_hull_meV_per_atom": 35}, "notes_on_the_results": {"notes": ["By their coarse meshes of k-points, the list's energies can be several meV off.", "Another structure of this formula, one from the Materials Project in space group Cmcm, lies 31 meV per atom below the crystal.", "Spins are parallel out to 3.95 Å, and opposed in all of the Fe–Fe pairs at 4.63 Å and in all at 6.09 Å. The spins form alternating (100) layers, 3.6 Å apart.", "This is the lowest state found from 16 collinear starts. The list's distances and energies, per Fe, are from rougher runs with fewer k-points, on the structure relaxed from parallel spins. With the two compared states relaxed and with the full k-points, this state lies 51 meV per Fe below parallel spins. The list leaves out further states, from −7.5 up."]}}